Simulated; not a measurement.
{"formula": "LaVO4", "space_group": "I4_1/amd", "property": "point defect", "of": {"defect": "Dy on La's site"}, "method": {"name": "HSE06 supercell at one k-point, with the atoms held where r²SCAN left them after a search in PBEsol, and corrected for its size, with the 4f electrons of Dy held in the core, as many as Dy³⁺ has", "program": "VASP 6.6.1, with our DFT code for the band gap and the permittivities, and pydefect 0.10.1 for the correction", "known_error": "This sort of defect wasn't checked systematically, but donors' levels deeper than 0.1 eV were 0.3 eV from measured ones on average, and anion vacancies' 0.5 eV; any level at which the 4f shell of Dy gains or loses an electron is missing, and so is any charge that needs one."}, "notes": ["Charges from +2 to −2 were calculated, in a supercell of 48 atoms whose images lie 9.9 Å apart. There, at one mean-value k-point, away from Γ, VASP relaxed 14 defect structures with PBEsol, and then, with r²SCAN, the best at each charge that the defect held. A relaxation stops, often at its first step in the second functional, once it is predicted to gain under 4 meV more in the first or 8 meV in the second, and that gain is counted. One that runs out of steps may have up to 50 meV left. The size correction (after Kumagai and Oba) uses a static permittivity of 10.5 to 14.9 by axis.", "An electron that might trap itself beside it wasn't sought.", "The remaining notes are on the crystal's structure and ground state.", "In our tests on thirteen oxides of pentavalent V, the gap in r²SCAN was from 13% narrower than the measured one to 30% wider, and more often wider."], "caution": "Some of these results are doubtful; see the notes after them.", "structure": {"origin_choice": 2, "cell": {"a": 7.468, "c": 6.543}, "sites": [["La", "4a", 0, 0.75, 0.125], ["V", "4b", 0, 0.25, 0.375], ["O", "16h", 0, 0.0731, 0.2088]], "relaxed_in": "r²SCAN", "starting_structure": "a calculated one from the Materials Project"}, "values": {"stable_charges": null, "transition_levels": null}, "ground_state": {"method": "r²SCAN", "program": "our DFT code", "energy_above_hull_meV_per_atom": 0, "magnetic_order": "none"}, "notes_on_the_results": {"notes": ["VASP then ran HSE06 on two of the defect's structures and on the perfect cell, with the atoms held. Those are the states that were stable in r²SCAN or might become so, and the hybrid hasn't tested any other charge. The valence-band top is the perfect cell's highest level, moved by r²SCAN's step from its k-point to the true top, and the gap of 4.6 eV is HSE06's by our DFT code.", "Its levels in HSE06 aren't settled, since the study in r²SCAN, with self-interaction taken out, traps a hole on it, and the hybrid binds it less than that study does, and by under 0.6 eV if at all, on a structure from that study.", "Counting from the valence-band top, the study from r²SCAN's energies, in the same gap, has (+1/0) at 0.46 eV. That study's energy at a charge of +1 isn't plain r²SCAN's, whose self-interaction tends to spread a carrier. The trapped hole's energy is taken from its orbital, as calculated in the same structure without that carrier. Not all of that study's levels are settled.", "These further numbers aren't settled. By HSE06's own states, at +1 and 0, (+1/0) lies 0.20 eV above the valence-band top. The energy of so spread a hole depends on the cell. At its one k-point, the perfect crystal's highest filled level lies 0.12 eV below the valence-band top, and the hole gains up to 0.18 eV by exchange with itself."]}, "run_times": {"this_property": ["Our DFT code, r²SCAN single point (12 atoms, 45 k-points): 4 s on 4 vCPUs (AMD EPYC).", "Our DFT code, HSE06 single point with band energies (12 atoms, 3×3×3 k-mesh, bands at 1 k-point): 13 s on 16 vCPUs (AMD EPYC).", "Our DFT code, r²SCAN single point with band energies (12 atoms, 5×5×5 k-mesh, bands at 4 k-points): 5 s on 4 vCPUs (AMD EPYC).", "Our DFT code, r²SCAN DFPT Γ-point phonons, permittivity and Born charges with their ground state (12 atoms, 45 k-points, 45-point k-mesh for the density and further k-points of its own for the field's response): 10 s on 16 vCPUs (AMD EPYC).", "pydefect, finite-size charge corrections, 21 runs: 2 to 5 s each on 4 vCPUs, summing to 48 s.", "Its runs, timed or not, include those on the perfect crystal, and the semilocal search for the defect's structures."]}}